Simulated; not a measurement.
{"material": "amorphous Si₆₆B₂₇Ca₇ oxynitride with 19% N", "nominal_atomic_percent": {"B": 10.23, "Ca": 2.65, "N": 11.8, "O": 50.31, "Si": 25.01}, "how_its_cells_were_made": "The learned potential PET-MAD-S 1.6 cooled 6 melts of about 100 atoms (starting temperature 4200 to 4500 K) at 110 to 120 K/ps, with its pressure corrected to DFT's, to 45% of their starting temperature, and then to 300 K in a few ps. VASP, in r²SCAN+rVV10 without spin, then relaxed each glass's atoms and volume at 0 K. Springs kept the hot anions from pairing. So fast a quench leaves more disorder than a real glass has, and the composition may really crystallise or unmix.", "caution": "Some of these results are doubtful; see the notes after them.", "cell": "Number 5 of 6. One cell's values scatter about the glass's.", "atoms_in_the_cell": {"B": 10, "Ca": 2, "N": 12, "O": 51, "Si": 26}, "structure": {"method": "A learned potential's quench, last relaxed in r²SCAN+rVV10 by our DFT code.", "cubic_cell_side_angstrom": 11.002, "positions_angstrom": {"B": [[6.66, 8.98, 3.15], [9.14, 9.57, 0.57], [0.67, 1.98, 2.14], [6.97, 2.21, 2.48], [10.66, 9.65, 4.83], [0.19, 7.89, 5.22], [10.27, 1.0, 4.04], [10.95, 4.47, 10.47], [2.12, 8.36, 0.73], [8.13, 4.42, 3.01]], "Ca": [[2.62, 5.91, 4.28], [2.33, 0.8, 4.37]], "N": [[6.26, 4.33, 7.61], [10.37, 7.66, 8.52], [10.78, 8.55, 3.94], [5.37, 2.45, 9.94], [10.93, 2.13, 3.39], [10.07, 9.55, 1.45], [3.97, 4.98, 9.14], [6.55, 1.02, 3.15], [10.58, 9.02, 6.12], [4.9, 0.78, 7.55], [4.46, 0.05, 4.69], [4.03, 0.57, 1.72]], "O": [[9.71, 3.67, 5.15], [7.1, 0.43, 8.93], [3.04, 2.42, 8.74], [4.4, 3.12, 2.56], [3.17, 3.06, 0.2], [0.12, 1.65, 0.96], [9.03, 4.5, 1.97], [7.63, 3.8, 10.08], [2.02, 2.11, 2.35], [4.98, 10.74, 10.22], [2.32, 0.14, 7.77], [5.65, 9.29, 6.57], [9.13, 1.08, 10.34], [1.39, 7.66, 10.8], [10.3, 5.19, 7.11], [7.41, 3.29, 3.22], [3.3, 5.5, 2.17], [8.97, 0.95, 4.3], [6.45, 7.01, 5.44], [2.49, 0.2, 10.53], [1.43, 3.82, 5.02], [5.56, 9.58, 2.61], [0.08, 10.97, 4.47], [0.23, 4.94, 3.27], [6.96, 0.41, 5.83], [5.47, 5.44, 3.46], [0.14, 2.62, 6.95], [7.56, 9.68, 3.93], [2.73, 2.15, 6.26], [10.6, 3.28, 9.94], [8.25, 9.7, 10.63], [9.36, 10.25, 8.29], [1.06, 6.94, 5.41], [8.67, 3.21, 7.71], [2.03, 6.97, 8.39], [3.33, 9.0, 0.5], [10.92, 5.56, 9.68], [5.65, 4.52, 0.83], [8.09, 8.28, 7.12], [5.83, 7.06, 7.98], [3.89, 5.83, 6.81], [10.35, 6.91, 1.81], [8.39, 5.71, 8.71], [8.02, 5.5, 3.85], [0.3, 4.6, 0.77], [0.42, 0.96, 9.35], [1.81, 4.46, 7.56], [1.56, 8.47, 1.98], [1.11, 9.42, 9.06], [6.96, 2.25, 1.12], [6.85, 7.65, 2.94]], "Si": [[9.87, 3.67, 6.78], [4.68, 4.75, 2.18], [10.93, 8.37, 2.27], [9.93, 6.03, 8.46], [6.52, 7.93, 6.8], [3.47, 2.23, 1.57], [5.44, 10.86, 6.12], [10.58, 1.75, 10.44], [3.92, 3.36, 9.75], [2.81, 5.63, 8.04], [5.21, 5.53, 7.87], [0.01, 3.64, 4.19], [1.57, 3.28, 6.56], [5.58, 0.88, 9.18], [1.6, 10.91, 9.2], [6.44, 3.3, 0.01], [6.68, 6.4, 3.97], [8.48, 10.88, 9.47], [0.95, 7.84, 9.23], [9.59, 8.83, 7.49], [7.52, 0.28, 4.33], [7.62, 4.26, 8.49], [3.34, 1.36, 7.57], [10.44, 5.33, 1.91], [3.78, 10.55, 0.29], [5.1, 0.1, 3.08]]}}, "density": {"method": "The volume that VASP's r²SCAN+rVV10 gave after the learned potential's quench.", "known_error": "It was 4% from the measured density (root mean square) in 45 oxide glasses and dense films.", "g_per_cm3": 2.37}, "thermal_conductivity": {"method": "Calculated by the harmonic theory of Allen and Feldman, in r²SCAN+rVV10 without spin, by our plane-wave PAW DFT code. That relaxed the cell's atoms again at its volume, to 0.003 eV/Å, and found its force constants by perturbation theory, at 500 eV and Γ. They were interpolated to 4×4×4 wavevectors, with the long-ranged forces of the Born charges. A mode's diffusivity sums its couplings to the others by the heat flux, and we gave that sum's delta function a Gaussian's standard deviation of 1.7 meV, which is four spacings of the lower half of the modes. The modes have Bose–Einstein statistics, and the structure is frozen at every temperature. Anharmonicity, the long free paths of sound waves, any electrons' heat and a film's interfaces are left out.", "known_error": "It usually reads low, and it failed its check on films. For about 55 bulk oxide glasses at room temperature, it gave a median 0.8 of the measured value, and 0.65 to 1.1 for eight in ten. About a quarter of those were measured as diffusivities, which we multiplied by our own heat capacities. For 19 oxide and nitride films the median was 0.8 too, but that range was 0.5 to 1.6, and it predicted the changes between one laboratory's films no better than assuming none. In–Zn and In–Ga–Zn oxides read 0.45 to 0.75, and no oxide of Hf or Zr could be checked. Other temperatures are nearly unchecked, and the cold values can be much lower still, as Si₃N₄'s was at 100 K.", "cautions": ["Some of these results are doubtful; see the notes after them."], "at_300_k_w_per_m_k": 0.905, "along_x_y_and_z_at_300_k_w_per_m_k": [0.887, 0.975, 0.854], "by_temperature_w_per_m_k": {"100 K": 0.431, "150 K": 0.61, "200 K": 0.739, "250 K": 0.834, "300 K": 0.905, "400 K": 1.0, "500 K": 1.07, "600 K": 1.11}, "notes_on_the_results": {"cautions": ["In this cell, some interpolated modes away from Γ are imaginary, and are left out."]}}, "dielectric_response": {"method": "Perturbation theory in r²SCAN+rVV10 by our DFT code, on a shifted 2×2×2 mesh, with the ions' part from the harmonic modes at Γ. One soft mode can dominate that part in a cell.", "known_error": "These weren't themselves checked against measurements. In 356 oxide cells both constants were a median 2% above those of a method in VASP, whose static constant erred by about 25% against measured oxides. That one was 1.6 to 1.8 times too high for five of nine films with much La or Zr, and only 0.4 to 0.6 of the four highest measured constants, those of Nb₂O₅, SrTa₂O₆, LaLuO₃ and a bismuth borate.", "electronic_dielectric_constant": 2.52, "static_dielectric_constant": 5.42, "mean_born_charges_e": {"B": 2.12, "Ca": 2.4, "N": -2.0, "O": -1.69, "Si": 3.24}}, "notes_on_the_results": {"caution": ["In this cell, as last relaxed in r²SCAN+rVV10 by our DFT code, boron has only two neighbours within 2 Å at 1 of 10 sites. The learned potential's fast quench often leaves such atoms, which a real glass needn't have. In r²SCAN+rVV10, cells with them typically have a harmonic mode at 1,800 to 2,100 cm⁻¹, which cells without them lack."]}, "run_times": ["r²SCAN+rVV10 relaxation, perturbation theory with a field and Allen–Feldman sums in our DFT code (101 atoms): 396 s on 16 vCPUs (AMD EPYC)."]}